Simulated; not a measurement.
{"formula": "Rb2Ag2PuSe4", "space_group": "C2/m", "property": "magnetic ground state among collinear orders", "method": {"name": "r²SCAN+rVV10", "program": "dft", "known_error": "On compounds of Ce, Yb and the actinides in our tests, it told rightly whether a magnet has a net moment or is an antiferromagnet in 29 of 41, and gave moments to 30 of 43 that have no magnetic order."}, "notes": ["The moments are spins alone, and a site's is that within a sphere whose radius is about 0.4 of its atom's shortest bond.", "A label such as Se1 counts that element's sites, in the structure's order.", "The values with spin–orbit coupling rest on a further run, with no atom moved and the spins started along c. All the others leave it out. A small change in an actinide's spin doesn't show that the coupling matters little.", "A partly filled 5f shell has several states in r²SCAN, and a calculation can end in one that is up to 0.1 eV per atom above the lowest, with another gap and another ranking of the magnetic orders.", "The moments on plutonium are the spins alone, without the orbital moment, which opposes the spin and is usually as large or larger. The real moments on plutonium, and their order, may be quite different, or they may vanish. With five 5f electrons plutonium's real moment is about 1 μB at most, and with six it is zero, so a larger spin here doesn't mean a larger real moment.", "r²SCAN puts the filled 5f levels of plutonium too high and the empty ones too low, so the real gap may be much wider than r²SCAN's."], "caution": "Some of these results are doubtful; see the notes after them.", "structure": {"cell": {"a": 15.429, "b": 4.254, "c": 8.068, "beta": 109.7}, "sites": [["Rb", "4i", 0.1341, 0, 0.5703], ["Ag", "4i", 0.3182, 0, 0.0178], ["Pu", "2a", 0, 0, 0], ["Se", "4i", 0.1922, 0, 0.1922], ["Se", "4i", 0.4891, 0, 0.2332]], "relaxed_in": "r²SCAN+rVV10", "starting_structure": "a calculated one from the Alexandria database"}, "values": {"magnetic_order": "antiferromagnetic", "kind_of_order_is_decided_in_this_method": true, "net_moment_μB_per_formula_unit": 0.0, "site_moments_μB": {"Ag": [0.03, -0.03], "Pu": [4.33, -4.33], "Se1": [0.1, -0.1], "Se2": [0.09, -0.09]}, "with_spin_orbit": {"sizes_of_spin_moments_μB": {"Pu": 4.1}}, "without_it_on_the_same_k_points": {"sizes_of_spin_moments_μB": {"Pu": 4.33}}, "list_of_orders": [{"order": "the ground state's order (spins opposed in none of the Pu–Pu pairs at 4.25 Å, none at 8.00 Å and all at 8.07 Å)", "energy_meV_per_magnetic_atom": -1.7}, {"order": "parallel spins", "energy_meV_per_magnetic_atom": 0}, {"order": "spins opposed in none of the Pu–Pu pairs at 4.25 Å, all at 8.00 Å and all at 8.07 Å", "energy_meV_per_magnetic_atom": 0.4}, {"order": "spins opposed in all of the Pu–Pu pairs at 4.25 Å, half at 8.00 Å and all at 8.07 Å", "energy_meV_per_magnetic_atom": 1.6}]}, "ground_state": {"method": "r²SCAN+rVV10", "program": "dft", "energy_above_hull_meV_per_atom": 0}, "notes_on_the_results": {"notes": ["By their coarse meshes of k-points, the list's energies can be several meV off.", "Spins are parallel out to 8.00 Å, and opposed in all of the Pu–Pu pairs at 8.07 Å and in none at 8.51 Å. The spins form alternating (001) layers, 7.6 Å apart.", "This is the lowest state found from six collinear starts. The list's distances and energies, per Pu, are from rougher runs with fewer k-points, on the structure relaxed from parallel spins. With the full k-points, and relaxed only where that promised a gain, this state lies 1.7 meV per Pu below parallel spins. Relaxing this order promised next to no gain, so its structure is the one to which the parallel start relaxed. The list leaves out further states, from +1.7 up.", "The ground state's band edges weren't searched for again with spin–orbit coupling, so its gap with that may be too wide."]}}